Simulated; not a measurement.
{"formula": "Cu2PdF8", "space_group": "P2_1/c", "property": "Bader charges", "method": {"name": "r²SCAN+U (U = 3 eV on Cu), with Bader's analysis of the density", "program": "our DFT code", "known_error": "In our tests on over 100 crystals, our DFT code's and VASP's mean charges of an element differed by 0.01 e in the median, and by about 0.3 e at most, in perchlorates, where our DFT code's match a calculation with all the electrons."}, "notes": ["Sites are numbered by element in the order of the structure's list, and are given only where an element's atoms differ by 0.05 e or more.", "A Bader charge is not an oxidation state: in a salt it's usually smaller, and in an alloy it also counts how the atoms share the space.", "Our own script averages the atoms' charges, and gives any maximum of the density on a bond between two like atoms of a non-metal or metalloid to those atoms.", "The remaining notes are on the crystal's structure and ground state.", "In our tests on five chlorides and bromides, the gap in r²SCAN with a U was up to 1.5 eV too narrow. We have tested no fluoride, whose gap may be several eV too narrow.", "r²SCAN+U can choose the wrong magnetic order, or give one to a crystal that really has none.", "Where Cu is beyond divalent, the gap and the moments can be false: r²SCAN with a U gave both to LaCuO₃, whose films are paramagnetic metals (Wang et al., arXiv:2504.07369, 2025)."], "caution": "The crystal's structure or ground state is in some doubt; see the notes after the results.", "values": {"mean_charges_e": {"Cu": 1.47, "Pd": 1.91, "F": -0.61}, "charges_of_unlike_sites_e": {"F1": -0.58, "F2": -0.59, "F3": -0.68, "F4": -0.58}, "mean_basin_volumes_Å3": {"Cu": 9.6, "Pd": 10.4, "F": 13.4}}, "structure": {"cell": {"a": 4.859, "b": 11.745, "c": 5.265, "beta": 114.74}, "sites": [["Cu", "4e", 0.3036, 0.1701, 0.612], ["Pd", "2a", 0, 0, 0], ["F", "4e", 0.0097, 0.5904, 0.1985], ["F", "4e", 0.0708, 0.137, 0.8329], ["F", "4e", 0.5032, 0.7206, 0.11], ["F", "4e", 0.5767, 0.0244, 0.7838]], "relaxed_in": "r²SCAN+U (U = 3 eV on Cu)", "starting_structure": "a guess, made by putting other elements into another crystal's structure, and relaxing or resizing it with learned potentials"}, "ground_state": {"method": "r²SCAN+U", "program": "our DFT code", "energy_above_hull_meV_per_atom": 31, "magnetic_order": "antiferromagnetic"}, "notes_on_the_results": {"notes": ["The remaining notes are on the crystal's structure and ground state.", "The crystal's relaxation moved far from the starting structure."]}, "run_times": {"this_property": ["Our DFT code, r²SCAN+U single point with Bader charges (22 atoms, 140 k-points, spin-polarised): 96 s on 16 vCPUs (AMD EPYC)."]}}